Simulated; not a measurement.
{"material": "amorphous Bi₅₆Si₃₉Zr₅ oxide", "family": "optical oxide films and glasses", "design": {"base": "Bi", "second": "Zr", "second_percent": 5, "third": "Si", "third_percent": 39, "fourth": null, "fourth_percent": 0}, "nominal_atomic_percent": {"Bi": 20.59, "O": 63.24, "Si": 14.34, "Zr": 1.84}, "method": "One cell of this glass, which learned potentials quenched from the melt and DFT then relaxed. One cell's values scatter about the glass's. Springs kept the hot anions from pairing. So fast a quench leaves more disorder than a real glass has, and the composition may really crystallise or unmix. VASP then calculated the cells in r²SCAN+rVV10 at one k-point, without spin. A cell counts as relaxed if no force is over 0.15 eV/Å. A learned potential proposes how the ions follow a strain or a field, and directions in which it slides are pinned. That can leave one cell's modulus a fifth too high. The moduli are Voigt's averages, an upper bound. Neighbours are counted within 1.32 times the cation's usual distance to its three nearest anions, and their means are over the cations. The mean bond length averages each kind of bond's median. The formation energy is from the elements' crystals and molecules, whose runs had their own cutoff and k-meshes, with no correction. The electrons' responses are plain r²SCAN's. ε∞ and the Born charges are from our DFT code, by perturbation theory on a 3×3×3 mesh, and the ions' part of κ from its r²SCAN+rVV10 forces at one k-point. For the charges and the ions' part, our DFT code first relaxed each cell's atoms and volume again, in r²SCAN+rVV10. ε∞, the other values and any relaxed structure shown are of the cells as VASP had relaxed them. The spectrum is VASP's, of independent electrons on a 2×2×2 mesh, with the empty bands raised by HSE06's shift. Tauc's line is fitted where α is 30,000 to 200,000 per cm, and no gap is given where it ends well below the cells' lowest transitions. The index is at 633 nm, from our DFT code's ε∞, with that spectrum's dispersion.", "check_against_measurements": {"summary": "Against measurements on dense films and bulk glasses of oxides and oxynitrides, this method's mean error, and its root-mean-square error in a change, were: density 1% low and 5% (45 cases); Young's modulus 18% low and 21% (29 cases); index 1% high and 3% (34 cases); dielectric constant κ 3% low and 37% (76 cases); Tauc gap 13% low and 23% (31 cases, and 1 with no value). Over amorphous materials of all sorts, they were 1% high and 2% for 50 bond lengths, and 1% high and 13% for 53 coordination numbers. No formation energy or thermal conductivity was compared. Those cases had ε∞, the Born charges and the forces from VASP, so the index and κ with our DFT code's haven't been compared with measurements.", "properties": {"density": {"bar": "met", "least_change_taken_as_resolved": "12%"}, "Young's modulus": {"bar": "missed, with an error in a change of 21% (23% among films), against a bar of 11% and 64% for predicting no change", "least_change_taken_as_resolved": "26%"}, "refractive index": {"bar": "missed, with an error in a change of 4.1% among films, against a bar of 3.5% and 19% for predicting no change", "least_change_taken_as_resolved": "7%"}, "dielectric constant κ": {"bar": "missed, with an error in a change of 37% (45% among films), against a bar of 15% and 90% for predicting no change", "least_change_taken_as_resolved": "57%"}, "Tauc gap": {"bar": "missed, with an error in a change of 23%, against a bar of 9% and 39% for predicting no change", "least_change_taken_as_resolved": "26%"}, "mean bond length": {"bar": "missed, with an error in a change of 2.7% among films, against a bar of 2% and 22% for predicting no change", "least_change_taken_as_resolved": "4%"}, "mean coordination number": {"bar": "missed, with an error in a change of 13% (15% among films), against a bar of 10% and 69% for predicting no change", "least_change_taken_as_resolved": "17%"}}}, "doubts": ["Our DFT code's relaxation rearranged it, moving an atom by 1.3 Å, so the ions' part of its κ is of a different structure from its other values."], "atoms_in_the_cell": {"Bi": 20, "O": 62, "Si": 14, "Zr": 2}, "density_g_per_cm3": 6.218, "youngs_modulus_gpa": 53.095, "mean_coordination": 4.778, "mean_bond_length_angstrom": 2.056, "formation_energy_ev_per_atom": -2.173, "static_dielectric_constant": 16.963, "refractive_index": 2.026, "tauc_gap_ev": 3.74, "bulk_modulus_gpa": 42.572, "shear_modulus_gpa": 20.545, "electronic_dielectric_constant": 3.913, "hse06_gap_between_levels_at_gamma_ev": 4.057, "failures": [], "structure_from_the_learned_potential": {"cubic_cell_side_angstrom": 11.621, "positions_angstrom": {"Bi": [[0.811, 4.601, 9.537], [1.869, 7.442, 1.139], [3.474, 9.645, 7.134], [3.224, 4.093, 0.97], [0.647, 0.162, 1.295], [7.884, 0.553, 11.348], [4.56, 2.845, 9.126], [6.578, 10.847, 6.005], [10.074, 8.655, 11.157], [9.97, 6.629, 2.254], [4.121, 6.982, 4.005], [2.902, 4.623, 6.673], [6.578, 8.988, 10.016], [4.118, 6.341, 10.07], [6.909, 8.92, 2.029], [5.759, 3.532, 3.95], [0.467, 7.924, 7.913], [0.377, 0.204, 9.129], [9.176, 3.092, 2.539], [8.706, 6.411, 8.565]], "O": [[6.08, 7.144, 8.551], [1.578, 9.943, 0.411], [8.252, 5.677, 1.41], [10.618, 10.433, 8.174], [5.624, 4.233, 1.947], [3.463, 9.657, 4.94], [4.347, 4.924, 4.706], [8.943, 2.591, 9.17], [11.293, 7.064, 0.593], [10.412, 2.57, 4.144], [2.247, 10.824, 2.931], [1.821, 10.16, 9.373], [4.828, 4.268, 10.87], [0.821, 10.011, 4.962], [10.258, 3.984, 10.97], [3.952, 10.688, 10.898], [6.818, 6.126, 6.331], [4.739, 5.102, 7.637], [3.067, 5.857, 2.206], [5.659, 6.738, 11.551], [9.995, 9.315, 4.654], [3.676, 1.167, 4.534], [1.563, 6.143, 8.042], [8.254, 7.69, 10.417], [10.876, 4.48, 1.868], [3.145, 0.095, 6.979], [11.028, 10.828, 2.747], [3.046, 8.243, 10.766], [9.946, 4.668, 7.937], [3.866, 0.889, 1.21], [3.366, 1.595, 10.35], [6.044, 0.794, 3.274], [8.824, 8.858, 7.001], [9.61, 2.247, 6.632], [5.828, 0.982, 10.942], [5.598, 1.022, 6.386], [4.386, 7.33, 6.34], [8.282, 11.425, 7.065], [7.816, 3.064, 11.612], [3.678, 2.636, 6.788], [9.172, 8.431, 1.458], [10.582, 2.089, 1.194], [1.895, 8.176, 3.349], [11.142, 11.563, 11.013], [10.864, 7.335, 6.305], [8.287, 1.132, 4.481], [10.626, 0.184, 5.265], [7.921, 4.974, 10.048], [4.977, 9.808, 2.524], [6.312, 7.106, 3.87], [5.503, 9.921, 7.593], [8.258, 10.147, 9.323], [7.184, 10.193, 0.251], [1.076, 3.358, 0.073], [11.546, 2.711, 8.46], [7.76, 10.372, 3.327], [8.705, 7.119, 4.89], [8.23, 0.953, 1.844], [7.545, 4.751, 4.24], [10.679, 7.215, 9.309], [2.422, 5.616, 11.273], [2.724, 3.917, 8.826]], "Si": [[8.757, 3.622, 10.422], [11.024, 10.534, 4.336], [5.489, 6.502, 7.191], [9.029, 10.273, 7.901], [9.63, 8.174, 5.718], [2.584, 9.797, 10.765], [10.032, 3.061, 7.973], [3.984, 1.188, 6.117], [2.096, 9.632, 4.018], [11.204, 3.479, 0.617], [4.282, 0.622, 11.287], [9.747, 1.535, 5.185], [7.327, 6.254, 4.796], [7.579, 0.338, 3.194]], "Zr": [[4.19, 11.542, 2.939], [6.689, 5.058, 0.4]]}}, "structure_relaxed_by_dft": {"cubic_cell_side_angstrom": 11.535, "positions_angstrom": {"Bi": [[0.808, 4.63, 9.54], [1.881, 7.39, 1.085], [3.409, 9.564, 7.104], [3.243, 4.009, 0.989], [0.636, 0.2, 1.229], [7.892, 0.574, 11.244], [4.534, 2.793, 9.01], [6.466, 10.714, 5.967], [10.006, 8.654, 11.063], [9.992, 6.59, 2.273], [4.091, 6.949, 3.918], [2.829, 4.648, 6.632], [6.484, 8.964, 9.959], [4.103, 6.243, 9.976], [6.915, 8.815, 2.011], [5.632, 3.398, 4.019], [0.458, 7.944, 7.842], [0.442, 0.285, 8.96], [9.084, 3.093, 2.541], [8.616, 6.407, 8.534]], "O": [[6.058, 7.113, 8.497], [1.526, 9.846, 0.341], [8.226, 5.606, 1.49], [10.552, 10.384, 8.056], [5.544, 4.107, 1.983], [3.477, 9.683, 4.884], [4.251, 4.896, 4.708], [8.826, 2.573, 9.144], [11.237, 7.017, 0.534], [10.355, 2.585, 4.149], [2.215, 10.728, 2.855], [1.883, 10.082, 9.228], [4.792, 4.185, 10.833], [0.823, 9.971, 4.935], [10.159, 4.0, 10.92], [3.969, 10.545, 10.838], [6.776, 6.122, 6.257], [4.713, 5.086, 7.58], [3.13, 5.829, 2.16], [5.61, 6.68, 11.52], [9.952, 9.194, 4.565], [3.608, 1.22, 4.451], [1.634, 6.204, 8.057], [8.179, 7.658, 10.379], [10.856, 4.431, 1.884], [3.027, 0.117, 6.913], [10.93, 10.783, 2.701], [3.015, 8.14, 10.646], [9.903, 4.646, 7.971], [3.874, 0.892, 1.159], [3.315, 1.488, 10.182], [5.984, 0.796, 3.264], [8.744, 8.778, 6.904], [9.532, 2.241, 6.624], [5.811, 0.961, 10.763], [5.504, 1.004, 6.316], [4.358, 7.338, 6.297], [8.198, 11.349, 6.96], [7.749, 3.039, 0.054], [3.636, 2.648, 6.728], [9.148, 8.389, 1.495], [10.496, 2.045, 1.173], [1.906, 8.085, 3.392], [11.075, 0.005, 10.847], [10.776, 7.224, 6.259], [8.2, 1.18, 4.457], [10.508, 0.17, 5.234], [7.798, 4.962, 10.022], [4.937, 9.69, 2.497], [6.3, 6.932, 3.726], [5.428, 9.904, 7.661], [8.21, 10.073, 9.233], [7.175, 10.131, 0.263], [1.067, 3.291, 0.024], [11.44, 2.633, 8.487], [7.69, 10.287, 3.384], [8.662, 7.006, 4.787], [8.176, 0.933, 1.839], [7.494, 4.579, 4.275], [10.597, 7.229, 9.269], [2.371, 5.557, 11.196], [2.708, 3.919, 8.785]], "Si": [[8.658, 3.626, 10.382], [10.933, 10.461, 4.284], [5.457, 6.485, 7.128], [8.963, 10.206, 7.798], [9.562, 8.071, 5.637], [2.578, 9.702, 10.644], [9.945, 3.035, 7.973], [3.887, 1.19, 6.046], [2.092, 9.575, 3.993], [11.125, 3.437, 0.615], [4.279, 0.587, 11.15], [9.664, 1.546, 5.171], [7.29, 6.123, 4.715], [7.523, 0.336, 3.189]], "Zr": [[4.156, 11.429, 2.894], [6.63, 5.018, 0.489]]}}, "run_times": ["r²SCAN response to a field in our DFT code, 8 runs (98 to 103 atoms): 30 to 41 s each on one H100.", "r²SCAN+rVV10 relaxation in our DFT code, 4 runs (98 to 103 atoms): 70 to 148 s each on 8 vCPUs (AMD EPYC, Intel Xeon).", "r²SCAN+rVV10 force constants in our DFT code, along moves proposed by the learned potential PET-MAD-S 1.6, 4 runs (98 to 103 atoms): 176 to 426 s each on 8 vCPUs (AMD EPYC, Intel Xeon)."]}